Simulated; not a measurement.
{"formula": "Ba2In2O5", "space_group": "Ima2", "property": "barrier to an ion's migration", "of": {"ion": "Ba", "charge": 2, "mechanism": "interstitial", "path": "the easiest"}, "method": {"name": "r²SCAN in a supercell, on paths from nudged elastic bands in the learned potential PET-MAD", "program": "The DFT code, with UPET 0.3.1 and ASE 3.30 for the paths", "known_error": "For insulators' own interstitials we have compared only four barriers with measurements, and plain r²SCAN was 0.2 to 0.4 eV too low for F in three fluorites, and 0.06 for Ag in AgBr."}, "notes": ["Within one search, any second potential only recalculates the energies, with no atom moved, and its figures aren't given here.", "The remaining notes are on the crystal's structure and ground state.", "The gap of an oxide of Zn, Cd, In or tetravalent Sn in r²SCAN is often half the real one."], "caution": "The crystal's structure or ground state is in some doubt; see the notes after the results.", "structure": {"cell": {"a": 16.709, "b": 6.135, "c": 5.983}, "sites": [["Ba", "8c", 0.1089, 0.0153, 0], ["In", "4a", 0, 0, 0.4952], ["In", "4b", 0.25, 0.5633, 0.0263], ["O", "4b", 0.25, 0.6332, 0.3687], ["O", "8c", 0.0081, 0.7459, 0.2488], ["O", "8c", 0.1371, 0.0537, 0.4742]], "relaxed_in": "r²SCAN", "starting_structure": "a calculated one from the Materials Project"}, "values": {"barrier_eV": null}, "ground_state": {"method": "r²SCAN", "program": "dft", "energy_above_hull_meV_per_atom": 1, "magnetic_order": "none"}, "notes_on_the_results": {"notes": ["No barrier is given, since with the charge of Ba as a simple ion, the supercell of one of the interstitial's forms has no gap left, so either that isn't its charge or the supercell is too small.", "The search ran in the learned potential PET-MAD, in a supercell of 72 atoms that repeats every 8.6 Å, with the crystal's lattice held. The interstitial is made by adding Ba²⁺, against a uniform background charge.", "As the potential relaxes it in this supercell, without DFT, the interstitial can rest in several forms. The lowest turned up only along one of the paths, and is at (0.25, 0.25, 0.24), with 6 O at 2.59 to 2.87 Å, 2 In at 3.03 Å and 4 Ba at 3.40 Å (2 atoms of O have moved up to 1.8 Å). Form A, which is 0.08 eV higher, is at (0.25, 0.19, 0.22), with 6 O at 2.60 to 2.82 Å, 2 In at 3.06 to 3.11 Å and 4 Ba at 3.24 to 3.58 Å (1 atom of O has moved 1.8 Å). Form B, which is 0.10 eV higher, is at (0.25, 0.71, 0.33), with 7 O at 2.70 to 3.02 Å, 2 In at 3.04 to 3.09 Å and 4 Ba at 3.22 to 3.72 Å (3 atoms of In and O have moved up to 2.3 Å). In r²SCAN, form A is the lowest, and the form that turned up along a path is 2.36 eV higher and form B is 3.05 eV higher. As DFT relaxed form A, an atom moved 1.3 Å, so its energy may be another form's.", "Energies are counted from the interstitial's lowest form, and the potential's values, in the same supercell, are in brackets. Those values, all of the potential's other figures below and the lengths of the hops come from structures that the potential relaxed and DFT didn't. The potential's figures are counted from its own lowest form, which it puts 0.08 eV below the one that is lowest in r²SCAN. The interstitial's hops calculated in r²SCAN are one from form A to form B, of 4.45 Å in the bc plane, with its saddle at 1.27 eV (1.62); one from form A to form B, of 3.28 Å in the bc plane, at 1.49 eV (1.41).", "DFT's steps broke off before they had settled the saddle at 1.27 eV, so that energy is only the last step's, and is no result. The potential's own energies, on structures that it relaxed and DFT didn't, give 1.62 eV in this supercell. DFT has no energy for the saddle that limits the path, so none of its figures counts as a value.", "The potential's own figures are also in doubt, since the interstitial's forms shift against each other by 1.18 eV between supercells of 72 and 288 atoms.", "The remaining notes are on the crystal's structure and ground state.", "Learned potentials relaxed some other structures of this formula and put them higher, and DFT didn't calculate them, so one may still be lower."]}, "run_times": {"this_property": ["The learned potential PET-MAD, relaxations and nudged elastic bands for an interstitial's hops, then single points of the smaller cell in PET-OMat (73 atoms, at least 8 paths, minima and saddles relaxed again with 289 atoms): 3.4 h on 16 vCPUs (AMD EPYC).", "The learned potential PET-MAD, finite-difference Hessian to precondition DFT's steps, 5 runs (73 atoms): 59 to 71 s each on 4 vCPUs (Intel Xeon), summing to 5.5 min.", "r²SCAN single point, 5 runs (73 atoms, 1 k-point, charged cell): 25 to 37 s each on 4 vCPUs (AMD EPYC), summing to 2.5 min.", "r²SCAN single point, 34 runs (73 atoms, 1 k-point, charged cell): 21 to 32 s each on 4 vCPUs (AMD EPYC), summing to 15 min.", "Together these used 56 vCPU-hours."]}}